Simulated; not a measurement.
{"formula": "BaCu3Se3", "space_group": "Pm-3n", "property": "band gap", "method": {"name": "HSE06, without phonons or spin–orbit coupling", "program": "dft", "known_error": "In our tests HSE06 closed several narrow gaps, of up to 0.3 eV, and an optical one of 0.75 eV. A zero can also be false where the real crystal has a lower symmetry."}, "notes": ["The calculation keeps the crystal's symmetry, so it could miss a gap that needs orbitals or charges to order, or atoms to pair."], "values": {"band_gap_eV": 0.0}, "structure": {"cell": {"a": 6.778}, "sites": [["Ba", "2a", 0, 0, 0], ["Cu", "6c", 0.25, 0, 0.5], ["Se", "6d", 0.25, 0.5, 0]], "relaxed_in": "r²SCAN", "starting_structure": "a calculated one from the Alexandria database"}, "ground_state": {"method": "r²SCAN", "program": "dft", "energy_above_hull_meV_per_atom": 16, "band_gap_eV": 0.0, "magnetic_order": "none"}, "run_times": {"this_property": ["HSE06 single point with band energies (14 atoms, 54 k-points, bands at 2 k-points): 40 s on 16 vCPUs (AMD EPYC).", "HSE06 single point (14 atoms, 54 k-points): 25 s on 16 vCPUs (AMD EPYC).", "Together these used 17 vCPU-minutes."]}}